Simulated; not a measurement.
{"formula": "BaCu2Si", "space_group": "Pmmn", "property": "orbital make-up of the electronic states", "method": {"name": "r²SCAN, with Löwdin's projections of the states", "program": "our DFT code", "known_error": "In our tests on 61 crystals, our DFT code and VASP agreed within 0.05 eV on a centre and 1 point on a share nine times in ten, but another choice of orbitals often changes a share by 10 to 60% of itself, and typically moves a centre by 0.1 eV, or by 0.3 for an early metal's d and 0.7 for a metal's p."}, "notes": ["Our DFT code projects the states on free atoms' orbitals, made orthogonal by Löwdin's method, and our own script averages over energy, so counts and shares are approximate.", "A shell's centre is the mean energy of the middle 80% of its filled states, over all its element's atoms, and its marks are the means around their 10% and 90% points. Its count includes its share of the bonds, so a formally empty shell has one too.", "Energies are from the Fermi level, and states are counted down to −12 eV, or −17 for Ba 5p and Si 3p. A shell may have gaps between its marks, so its centre is a mean and needn't be a level. Weight in a distant band can pull a mark far out, and the centre too.", "Densities of states are of both spins, and are converged to about 5%, except beside narrow peaks and in dips. Those at the Fermi level are averaged over about 0.1 eV, so beside a steep edge they take in its tail.", "The rest of the states lies in shells that aren't named, such as most elements' outer s, or in no orbital, as between the atoms. Most metals' empty p shells aren't projected on, so their neighbours' counts and shares take in part of that weight.", "The empty d shell of Ba is projected on for the shares, and not for the counts.", "The d shell of Ba is wide enough to take in part of the neighbours' states, so its weight at the Fermi level can be too high.", "These states are calculated without spin–orbit coupling, which would split Ba 5p."], "values": {"filled_shells": {"Ba 5p": {"electrons_per_atom": 6.0, "centre_eV": -14.15, "lower_mark_eV": -14.5, "upper_mark_eV": -13.7}, "Cu 3d": {"electrons_per_atom": 9.8, "centre_eV": -3.49, "lower_mark_eV": -4.6, "upper_mark_eV": -2.5}, "Si 3p": {"electrons_per_atom": 3.9, "centre_eV": -2.93, "lower_mark_eV": -5.8, "upper_mark_eV": -0.7}}, "states_at_the_fermi_level_per_eV_per_atom": 0.28, "mean_states_per_eV_per_atom_in_ranges_from_the_fermi_level": {"−1.5 to 0 eV": 0.41, "−0.3 to 0 eV": 0.26, "0 to 0.3 eV": 0.43, "0 to 1.5 eV": 0.56}, "shares_at_the_fermi_level_percent": {"Ba 5d": 51, "Si 3p": 18, "Cu 3d": 10, "the rest": 21}, "states_at_the_fermi_level_per_eV_per_atom_of_its_element": {"Ba 5d": 0.57, "Cu 3d": 0.058, "Si 3p": 0.21}}, "structure": {"origin_choice": 2, "cell": {"a": 4.203, "b": 6.619, "c": 6.073}, "sites": [["Ba", "2a", 0.25, 0.25, 0.099], ["Cu", "4e", 0.25, 0.0624, 0.5737], ["Si", "2b", 0.25, 0.75, 0.3583]], "relaxed_in": "r²SCAN", "starting_structure": "a calculated one from the Alexandria database"}, "ground_state": {"method": "r²SCAN", "program": "our DFT code", "energy_above_hull_meV_per_atom": 6, "magnetic_order": "none"}, "notes_on_the_results": {"notes": ["Within 1.5 eV of the Fermi level the density of states, per eV and atom and averaged over about 0.1 eV, is highest (0.94) at +1.25 eV. Within 1.5 eV of the Fermi level it is lowest (0.23) at −0.10 eV.", "The remaining notes are on the crystal's structure and ground state.", "The crystal lies 6 meV per atom above another structure of this formula, one from Alexandria in space group P6_3/mmc."]}, "run_times": {"this_property": ["Our DFT code, r²SCAN single point with density of states, 2 runs (8 atoms, 324 k-points, 1,760-point k-mesh for the density of states): 16 to 26 s each on 16 vCPUs.", "Of these, the runs added for the analysis of the shells (methods run: r²SCAN) used 4.3 vCPU-minutes.", "Of these, the runs added for the analysis of the Fermi level (methods run: r²SCAN) used 6.9 vCPU-minutes.", "A calculation may also rest on runs that weren't added for it."]}}